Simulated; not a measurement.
{"formula": "Ca2Au4Ga3Ge", "space_group": "P-4m2", "property": "plasma frequency and Fermi velocity", "method": {"name": "r²SCAN", "program": "The DFT code and BoltzTraP2 26.3.1", "known_error": "In our tests on 28 metals, its plasma frequencies missed the measured ones by 13% in the median and were mostly too high, most of all in the magnets Fe and FeSn, at 1.7 and 2.6 times the measured."}, "notes": ["BoltzTraP2 interpolated the bands from 105 irreducible k-points. The sums over the Fermi surface are at 300 K, without spin–orbit coupling. The plasma frequency is Drude's, unscreened. All electrons are taken to have one mean free path λ, which isn't calculated. Correlations that make electrons heavier are left out."], "values": {"plasma_frequency_eV": 5.08, "rms_fermi_velocity_1e5_m_per_s": 7.47, "resistivity_times_mean_free_path_1e-16_ohm_m2": 15.0, "lowest_plasma_frequency_eV": 2.32, "highest_plasma_frequency_eV": 6.0, "resistivity_times_mean_free_path_along_best_axis_1e-16_ohm_m2": 10.9, "resistivity_times_mean_free_path_along_worst_axis_1e-16_ohm_m2": 61.2}, "structure": {"cell": {"a": 4.379, "c": 10.63}, "sites": [["Ca", "2g", 0, 0.5, 0.25], ["Au", "1a", 0, 0, 0], ["Au", "1b", 0.5, 0.5, 0], ["Au", "2g", 0, 0.5, 0.6357], ["Ga", "1c", 0.5, 0.5, 0.5], ["Ga", "2g", 0, 0.5, 0.8708], ["Ge", "1d", 0, 0, 0.5]], "relaxed_in": "r²SCAN", "starting_structure": "a calculated one from the Alexandria database"}, "ground_state": {"method": "r²SCAN", "program": "dft", "energy_above_hull_meV_per_atom": 26, "magnetic_order": "none"}, "notes_on_the_results": {"notes": ["The plasma frequency is 6.00 eV in the ab plane and 2.32 along c, with a root mean square of 5.08. On their own k-mesh, these sums have 0.36 states per eV and atom at the Fermi level.", "The resistivity times λ is 10.9 × 10⁻¹⁶ Ω m² in the ab plane and 61.2 along c, with a harmonic mean of 15.0."]}, "run_times": {"this_property": ["r²SCAN single point with band energies (10 atoms, 256 k-points, bands at 50 k-points): 33 s on 4 vCPUs (AMD EPYC).", "r²SCAN single point with band energies, 2 runs (10 atoms, 256 k-points): 16 s (bands at 105 k-points) and 30 s (bands at 320 k-points) on 16 vCPUs (AMD EPYC).", "BoltzTraP2, band interpolation and Boltzmann transport, 2 runs (10 atoms, 6 bands): 8 s (50 irreducible k-points) and 10 s (105 irreducible k-points) on 4 vCPUs (AMD EPYC).", "Together these used 16 vCPU-minutes."]}}